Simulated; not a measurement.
{"formula": "Li2PbSiSe3S", "space_group": "Cm", "property": "orbital make-up of the electronic states", "method": {"name": "r²SCAN, with Löwdin's projections of the states", "program": "our DFT code", "known_error": "In our tests on 61 crystals, our DFT code and VASP agreed within 0.05 eV on a centre and 1 point on a share nine times in ten, but another choice of orbitals often changes a share by 10 to 60% of itself, and typically moves a centre by 0.1 eV, or by 0.3 for an early metal's d and 0.7 for a metal's p."}, "notes": ["Our DFT code projects the states on free atoms' orbitals, made orthogonal by Löwdin's method, and our own script averages over energy, so counts and shares are approximate.", "A shell's centre is the mean energy of the middle 80% of its filled states, over all its element's atoms, and its marks are the means around their 10% and 90% points. Its count includes its share of the bonds, so a formally empty shell has one too.", "Energies are from the valence-band top, and states are counted down to −17 eV. A shell may have gaps between its marks, so its centre is a mean and needn't be a level. Weight in a distant band can pull a mark far out, and the centre too.", "The shares of the highest filled and the lowest empty state are means over any states that are degenerate with them. Those within 0.3 eV can differ, since a flatter band nearby can outweigh that state.", "The rest of the states lies in shells that aren't named, such as most elements' outer s, or in no orbital, as between the atoms. Most metals' empty p shells aren't projected on, so their neighbours' counts and shares take in part of that weight.", "These states are calculated without spin–orbit coupling, which would split Pb 6p and Se 4p.", "The remaining notes are on the crystal's structure and ground state.", "The gap in r²SCAN is typically 20 to 30% too narrow, by our tests.", "With spin–orbit coupling a gap in r²SCAN is usually too narrow, so it needn't be nearer the real one than the gap without."], "structure": {"cell": {"a": 8.153, "b": 9.541, "c": 6.202, "beta": 130.46}, "sites": [["Li", "4b", 0, 0.2422, 0], ["Pb", "2a", 0.4722, 0, 0.4612], ["Si", "2a", 0.9968, 0, 0.5253], ["Se", "2a", 0.6393, 0, 0.1348], ["Se", "4b", 0.1472, 0.1954, 0.507], ["S", "2a", 0.0401, 0, 0.9034]], "relaxed_in": "r²SCAN", "starting_structure": "a calculated one from the Open Quantum Materials Database"}, "values": {"filled_shells": {"Pb 6s": {"electrons_per_atom": 1.9, "centre_eV": -7.28, "lower_mark_eV": -8.3, "upper_mark_eV": -2.3}, "Pb 6p": {"electrons_per_atom": 1.5, "centre_eV": null, "lower_mark_eV": null, "upper_mark_eV": -1.1}, "Si 3p": {"electrons_per_atom": 2.3, "centre_eV": null, "lower_mark_eV": null, "upper_mark_eV": -2.5}, "Se 4p": {"electrons_per_atom": 4.8, "centre_eV": -1.95, "lower_mark_eV": -4.7, "upper_mark_eV": -0.6}, "S 3p": {"electrons_per_atom": 4.8, "centre_eV": -2.49, "lower_mark_eV": -5.2, "upper_mark_eV": -0.9}}, "shares_within_0.3_eV_of_the_valence_band_top_percent": {"Se 4p": 82, "S 3p": 10, "Pb 6s": 4, "Pb 6p": 2, "the rest": 2}, "shares_within_0.3_eV_of_the_conduction_band_bottom_percent": {"Pb 6p": 69, "Se 4p": 6, "Si 3p": 6, "S 3p": 2, "the rest": 17}, "shares_of_the_highest_filled_state_percent": {"Se 4p": 87, "S 3p": 11, "the rest": 1}, "shares_of_the_lowest_empty_state_percent": {"Pb 6p": 64, "Si 3p": 7, "Se 4p": 5, "S 3p": 2, "Pb 6s": 1, "the rest": 21}}, "ground_state": {"method": "r²SCAN", "program": "our DFT code", "energy_above_hull_meV_per_atom": 14, "magnetic_order": "none"}, "notes_on_the_results": {"notes": ["Part of Pb 6p lies far down, among the s bands, which pull its lower mark down to −10.4 eV, and can pull its centre too, which comes out at −3.14 eV, so neither is given as a value.", "Part of Si 3p lies far down, among the s bands, which pull its lower mark down to −12.5 eV, and can pull its centre too, which comes out at −6.06 eV, so neither is given as a value."]}, "run_times": {"this_property": ["Our DFT code, r²SCAN single point with density of states (8 atoms, 6×6×6 k-mesh, 12×12×12 k-mesh for the density of states): 58 s on 16 vCPUs (Intel Xeon)."]}}